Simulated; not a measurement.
{"formula": "Mg2CdZnSe4", "space_group": "I-42m", "property": "doping limits", "method": {"name": "r²SCAN+rVV10 supercells of the charged native defects, at one k-point, corrected for their size, and set against HSE06's band edges", "program": "VASP 6.6.1, with our DFT code for the band edges and the permittivity, and pydefect 0.10.1 for the correction", "known_error": "Where two crystals' limits differed by 0.75 eV or more, the one with the lower value had reached the higher measured carrier density in 26 of 26 p-type pairs, mostly against three oxides, and 36 of 47 n-type ones, and in wide gaps the limits can be too hopeful by 0.7 eV or more."}, "notes": ["A limit is the Fermi level at which the first of these native defects costs nothing, and says nothing of whether a dopant dissolves or is shallow.", "The remaining notes are on the crystal's structure and ground state.", "The gap in r²SCAN+rVV10 is typically 20 to 30% too narrow, by our tests."], "values": {"host_band_gap_eV": 2.71, "p_type_limit_above_valence_band_eV": 0.09, "n_type_limit_below_conduction_band_eV": -0.29, "growth_for_these_limits": "the best for each doping"}, "structure": {"cell": {"a": 5.918, "c": 11.706}, "sites": [["Mg", "4d", 0, 0.5, 0.25], ["Cd", "2a", 0, 0, 0], ["Zn", "2b", 0, 0, 0.5], ["Se", "8i", 0.2359, 0.2359, 0.3755]], "relaxed_in": "r²SCAN+rVV10", "starting_structure": "a calculated one from the Alexandria database"}, "ground_state": {"method": "r²SCAN+rVV10", "program": "our DFT code", "energy_above_hull_meV_per_atom": 20, "magnetic_order": "none"}, "notes_on_the_results": {"notes": ["The limits are from vacancies of Mg, Cd, Zn and Se; interstitial Mg, Cd, Zn and Se; the antisites Se on Mg, Se on Cd, Se on Zn, Mg on Se, Cd on Se and Zn on Se. Net charges are in brackets, with any spin. With its electrons paired, each is taken at its usual charges, or, if it has none, at growing charges of both signs, up to one that is too great for it, and beyond 4 only as far as its ions' full charges lead. Unpaired electrons are tried where one of those states has a level for them. A listed state needn't be the defect's stable one anywhere in the gap, and at a high charge may include carriers that the host traps beside it. The supercell has 48 atoms, and its images lie 11.0 Å apart. There, at one mean-value k-point, away from Γ, VASP relaxed 80 defect structures with PBEsol, and then, with r²SCAN+rVV10, each defect's best at each charge that it held. A relaxation stops, often at its first step in the second functional, once it is predicted to gain under 4 meV more in the first or 8 meV in the second, and that gain is counted. One that runs out of steps may have up to 50 meV left. The size correction (after Kumagai and Oba) uses a static permittivity of 7.9 to 8.1 by axis.", "Aligned by the mean electrostatic potential, HSE06's valence-band top lies 0.32 eV below r²SCAN+rVV10's, and its conduction-band bottom 0.17 eV above r²SCAN+rVV10's, whose gap is 2.22 eV with the supercell's settings. The chemical potentials are bounded by the crystal's competing phases, calculated in our DFT code with r²SCAN+rVV10 at 0 K. Any lower form of its own formula is ignored. These energies put the crystal 20 meV per atom above its competing phases of other formulas, which is within the functional's error, so it is taken as level with them, which narrows the chemical potentials' range or fixes them.", "p-type limit: 0.09 eV, counted from the valence-band top into the gap. With the Fermi level there, interstitial Mg (2+) costs nothing. The mean of this limit and that from DD-RSH-CAM's edge is too near zero to tell whether p-type doping is hindered. This is with chemical potentials, counted from the elements at 0 K, of −2.88 eV for Mg, −1.39 eV for Cd, −1.59 eV for Zn and −0.07 eV for Se, in equilibrium with solid CdSe from the Materials Project, solid MgSe from the Materials Project, solid ZnSe from the Materials Project and solid MgSe₂ from the Materials Project.", "In that growth, with the Fermi level at the valence-band top, the formation energies, in the order in which the donors would pin it, are −0.18 eV for interstitial Mg (2+), −0.14 eV for interstitial Zn (2+), 0.15 eV for interstitial Cd (2+), 0.43 eV for Se on Mg (2+), 0.57 eV for Se on Zn (2+), 0.62 eV for Se on Cd (2+), 0.86 eV for the Se vacancy (2+), 2.65 eV for Mg on Se (4+), 2.71 eV for Zn on Se (4+), 2.88 eV for Cd on Se (4+), 0.84 eV for Se on Mg (+, spin 1/2), 0.88 eV for Se on Cd (+, spin 1/2), 2.69 eV for Cd on Se (3+, spin 1/2), 0.93 eV for Se on Zn (+, spin 1/2), 2.99 eV for Zn on Se (3+, spin 1/2), 3.05 eV for Mg on Se (3+, spin 1/2), 2.43 eV for Cd on Se (2+), 3.03 eV for Zn on Se (2+), 3.38 eV for Mg on Se (2+), 2.04 eV for interstitial Zn (+, spin 1/2), 2.24 eV for interstitial Cd (+, spin 1/2), 2.48 eV for the Se vacancy (+, spin 1/2), 2.73 eV for interstitial Mg (+, spin 1/2), 4.10 eV for Cd on Se (+, spin 1/2), 4.82 eV for Zn on Se (+, spin 1/2) and 5.32 eV for Mg on Se (+, spin 1/2). Where a defect costs more at a greater charge, by these energies it never takes that charge with the Fermi level in the gap. Interstitial Mg (2+) has 4 Se at 2.51 Å.", "n-type limit: −0.29 eV, counted from the conduction-band bottom into the gap, and so inside the band. Only with the Fermi level there would the Mg vacancy (2−) cost nothing. In a gap this wide, the error in that edge leaves it open whether n-type doping is hindered. This is with chemical potentials, counted from the elements at 0 K, of −1.49 eV for Mg, 0.00 eV for Cd, −0.20 eV for Zn and −1.45 eV for Se, in equilibrium with elemental Cd, solid CdSe from the Materials Project, solid MgSe from the Materials Project and solid ZnSe from the Materials Project.", "In that growth, with the Fermi level at the conduction-band bottom, the formation energies, in the order in which the acceptors would pin it, are 0.58 eV for the Mg vacancy (2−), 0.64 eV for the Zn vacancy (2−), 0.69 eV for the Cd vacancy (2−), 2.79 eV for the Se vacancy (2−), 3.02 eV for interstitial Se (2−), 6.33 eV for Cd on Se (4−), 3.18 eV for Se on Mg (2−), 5.09 eV for Cd on Se (3−, spin 1/2), 5.38 eV for Zn on Se (3−, spin 1/2), 7.51 eV for Zn on Se (4−), 7.93 eV for Mg on Se (4−), 4.09 eV for Cd on Se (2−), 4.13 eV for Zn on Se (2−), 6.50 eV for Mg on Se (3−, spin 1/2), 2.37 eV for the Mg vacancy (−, spin 1/2), 2.39 eV for the Zn vacancy (−, spin 1/2), 2.44 eV for the Se vacancy (−, spin 1/2), 2.48 eV for the Cd vacancy (−, spin 1/2), 5.74 eV for Mg on Se (2−), 3.25 eV for interstitial Se (−, spin 1/2), 3.54 eV for Cd on Se (−, spin 1/2), 3.69 eV for Zn on Se (−, spin 1/2), 3.76 eV for Se on Mg (−, spin 1/2) and 5.01 eV for Mg on Se (−, spin 1/2). Where a defect costs more at a greater charge, by these energies it never takes that charge with the Fermi level in the gap. For Se on Mg (4−) there is only a rough estimate from PBEsol, by which it would pin the Fermi level later. Around the Mg vacancy (2−), its 4 nearest Se (at first 2.56 Å away) move about 0.15 Å inwards.", "HSE06 often falls short in a gap this wide. DD-RSH-CAM, a hybrid whose exact exchange follows the crystal's screening in r²SCAN, puts the band edges 3.5 eV apart, by our DFT code and without spin–orbit coupling. With its edges in place of HSE06's, the same defects would give a p-type limit of 0.48 eV and an n-type limit of 0.06 eV. In our tests on four oxides and nitrides, published n-type limits lay within about 0.2 eV of DD-RSH-CAM's, and three p-type ones between the two hybrids'.", "Se on Mg (4+), Se on Mg (3+), Se on Cd (4+), Se on Cd (3+), Se on Zn (4+) and Se on Zn (3+) are left out, since each doesn't hold that charge here, and takes electrons from the valence band or from distant atoms. Whether a defect holds a charge was tested only in PBEsol or r²SCAN, so a state that is left out might be held with the Fermi level between r²SCAN's band edge and HSE06's. The p-type limit lies beyond r²SCAN's own band edge, so such a state could pin the Fermi level sooner. A hole or an electron in a wide orbital that is made of a band's own states is taken to move with that band's edge from r²SCAN to HSE06. The formation energies above include that change, which is 0.17 eV for interstitial Mg (+, spin 1/2), 0.32 eV for the Mg vacancy (−, spin 1/2), 0.32 eV for the Cd vacancy (−, spin 1/2), 0.32 eV for the Zn vacancy (−, spin 1/2), 0.17 eV for Cd on Se (3−, spin 1/2) and 0.34 eV for Zn on Se (4−)."]}, "run_times": {"this_property": ["Our DFT code, r²SCAN single point, 2 runs (8 atoms): 6 s (75 k-points) and 11 s (200 k-points) on 4 vCPUs.", "Our DFT code, r²SCAN single point with band energies, 3 runs (8 atoms): from 5 s (75 k-points, bands at 3 k-points) to 17 s (75 k-points, bands at 49 k-points) on 4 vCPUs, summing to 30 s.", "Our DFT code, HSE06 single point (8 atoms, 75 k-points): 55 s on 16 vCPUs (AMD EPYC).", "Our DFT code, r²SCAN DFPT Γ-point phonons, permittivity and Born charges with their ground state (8 atoms, 75 k-points, further k-points of its own for the field's response): 23 s on 16 vCPUs (AMD EPYC).", "pydefect, finite-size charge corrections, 130 runs: 2 to 3 s each on 4 vCPUs, summing to 4.6 min.", "Our DFT code, r²SCAN DFPT permittivity and Born charges with their ground state (8 atoms, 75 k-points, further k-points of its own for the field's response): 45 s on 4 vCPUs (AMD EPYC).", "Our DFT code, RPA@r²SCAN dielectric matrix at one q-point with its ground state (8 atoms, 4 k-points, 855 empty bands, 150 eV screening cutoff): 15 s on 16 vCPUs (AMD EPYC).", "Our DFT code, DD-RSH-CAM single point (8 atoms, 75 k-points): 25 s on 16 vCPUs (AMD EPYC 9R45).", "Its runs, timed or not, include those on the perfect crystal, and any on an element, but not those behind its hull of competing phases."]}}